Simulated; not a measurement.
{"formula": "YF3", "space_group": "Pnma", "property": "relaxed structure and ground state", "method": {"name": "r²SCAN+D3", "program": "dft", "in_general": "The crystal is relaxed with density functional theory in a plane-wave PAW code, using r²SCAN+D3, with spin. That is r²SCAN, a meta-GGA functional, with the D3(BJ) correction for dispersion forces. DFT starts from a learned potential's guess (PET-MAD or PET-OMat) where that lies near the starting structure, and from the starting structure too where the guess goes far. A few collinear magnetic orders are tried wherever a moment survives, and the relaxation keeps the starting symmetry unless such an order lowers it. All this is at 0 K, for perfectly ordered crystals, without zero-point energy, spin–orbit coupling or a Hubbard U. D3 adds an attraction between pairs of atoms, whose strength goes by their elements and their numbers of neighbours. It is used with Becke–Johnson damping and without its three-body term. D4 has one, but its pair terms differ too, since they depend on charges and have other fitted numbers. In the binding between layers, chains or molecules, that difference outweighed the triples in about half of 38 crystals that we compared. For some elements the pairs' strength can change abruptly with the number of neighbours, which put steps of up to 75 meV per atom in the energies of their measured crystals as we scaled the cells. Such steps turned up with Cr, Mn, Fe, Co, Ni, Ge, Mo, Tc, Ru, Pd, In, Sn, W, Re, Tl and Pb, though seldom with some of them."}, "values": {"volume_Å3_per_atom": 11.87, "density_g_per_cm3": 5.1, "formation_energy_eV_per_atom": -4.517, "band_gap_eV": 8.72, "least_direct_gap_eV": 8.72, "magnetic_order": "none"}, "structure": {"cell": {"a": 6.373, "b": 6.846, "c": 4.354}, "sites": [["Y", "4c", 0.1309, 0.25, 0.0629], ["F", "4c", 0.4779, 0.25, 0.9134], ["F", "8d", 0.1657, 0.5632, 0.8814]], "relaxed_in": "r²SCAN+D3", "starting_structure": "a measured one from the Crystallography Open Database", "before_relaxation": {"space_group": "Pnma", "cell": {"a": 6.353, "b": 6.85, "c": 4.393}, "sites": [["Y", "4c", 0.134, 0.25, 0.059], ["F", "4c", 0.472, 0.25, 0.899], ["F", "8d", 0.165, 0.56, 0.863]]}}, "measured": ["Measured at an unlisted temperature: a = 6.353 Å, b = 6.850 Å and c = 4.393 Å (Zalkin and Templeton, Journal of the American Chemical Society 75, 2453, 1953; COD 4124705). The relaxed volume is 0.6% smaller. In the measured cell, the relaxed fractional coordinates put every atom within 0.09 Å of its measured place."], "notes_on_the_results": {"notes": ["Relaxed YF₃: space group Pnma, 16 atoms in the primitive cell, 11.87 Å³ per atom, 5.10 g/cm³", "Neighbours: Y has 9 F at 2.29 to 2.48 Å. F1 has 3 Y (1 at 2.29, 1 at 2.31 and 1 at 2.48 Å). F2 has 3 Y (2 at 2.29 and 1 at 2.30 Å). The shortest Y–Y distance is 3.58 Å.", "Formation energy: −4.517 eV per atom, from hcp Y (space group P6_3/mmc, ferromagnetic in r²SCAN+D3, unlike the real metal; the moments lower it by about 40 meV per atom) and F₂ molecules.", "Magnetism: no moments survive from a start with parallel spins.", "Band gap (r²SCAN+D3): 8.72 eV, direct, at a point near k = (0, 0, 0.48). Here k is in the reciprocal axes of the conventional cell."]}, "run_times": {"this_calculation": ["r²SCAN+D3 single point, 2 runs (16 atoms): 14 s (192 k-points) and 15 s (48 k-points, spin-polarised) on 4 vCPUs (Intel Xeon).", "r²SCAN+D3 relaxation (16 atoms, 48 k-points, 6 steps): 16 s on 4 vCPUs (Intel Xeon).", "r²SCAN+D3 single point with band energies (16 atoms, 48 k-points, bands at 87 k-points): 5 s on 16 vCPUs (AMD EPYC).", "r²SCAN+D3 single point with band energies, 2 runs (16 atoms, 48 k-points): 8 s (bands at 10 k-points) and 12 s (bands at 26 k-points) on 4 vCPUs (Intel Xeon).", "s-dftd3, D3 dispersion energies at several volumes (16 atoms): 1 s on 4 vCPUs (AMD EPYC).", "Together these used 5.7 vCPU-minutes."]}}